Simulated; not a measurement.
{"formula": "NaAlF5", "space_group": "C2/c", "property": "relaxed structure and formation energy", "method": {"name": "r²SCAN", "program": "dft", "known_error": "On oxides and halides in our tests, it missed measured formation enthalpies by 0.07 eV per atom and volumes by 1% on average. Its competing phases and elements may have used any of our builds. Put on one zero, their energies agreed within 0.13 meV per atom in nine of ten, but about one magnetic run in fifty ended in another state."}, "notes": ["The hull is built from a list of measured and predicted phases of these elements, in the same method. Most of those were relaxed by a learned potential and then loosely by DFT, which in a few left the potential's cell as it was.", "A label such as F1 counts that element's sites, in the structure's order.", "The formation energy is relative to bcc Na, fcc Al and F₂ molecules.", "Our list of phases has no other structure of this formula, so none was compared.", "By the formula's charges, its anions' p bands have holes, which r²SCAN tends to spread too far. A real crystal would probably trap those, on single anions or between two, and so have a wider gap.", "r²SCAN can choose the wrong magnetic order, or give one to a crystal that really has none."], "caution": "Some of these results are doubtful; see the notes after them.", "values": {"formation_energy_eV_per_atom": -2.985, "energy_above_hull_meV_per_atom": 119, "cohesive_energy_eV_per_atom": 4.28, "band_gap_eV": 0.16, "gap_is_direct": false, "least_direct_gap_eV": 0.22, "density_g_per_cm3": 2.62, "volume_Å3_per_atom": 13.11, "magnetic_order": "ferromagnetic", "kind_of_order_is_decided_in_this_method": false, "net_moment_μB_per_formula_unit": 1.0, "dimensions_of_bonding": 3, "is_polar": false, "nearest_neighbours_Å": {"Al–F": 1.77, "Na–F": 2.25}, "neighbours": {"Na": "7 F at 2.25 to 2.52 Å [distorted NaF₇ pentagonal bipyramid]", "Al": "6 F (4 at 1.77 and 2 at 1.84 Å) [AlF₆ octahedron]", "F1": "2 Al at 1.84 Å (157° apart) and 1 Na at 2.52 Å", "F2": "1 Al at 1.77 Å and 2 Na at 2.30 and 2.38 Å", "F3": "1 Al at 1.77 Å and 1 Na at 2.25 Å"}, "shortest_distances_of_other_pairs_Å": {"Na–Al": 3.4, "Al–Al": 3.61, "Na–Na": 3.65}, "lowest_mixture_of_other_formulas": [{"formula": "Na5Al3F14", "space_group": "P4/mnc", "share_of_atoms": 0.629, "formation_energy_eV_per_atom": -3.521, "structure_is_from": "the Materials Project"}, {"formula": "AlF3", "space_group": "R-3c", "share_of_atoms": 0.229, "formation_energy_eV_per_atom": -3.87, "structure_is_from": "the Materials Project"}, {"formula": "F2", "space_group": "C2/c", "share_of_atoms": 0.143, "formation_energy_eV_per_atom": -0.048, "structure_is_from": "the Materials Project"}], "energy_above_that_mixture_meV_per_atom": 119}, "structure": {"cell": {"a": 8.799, "b": 6.342, "c": 7.215, "beta": 114.31}, "sites": [["Na", "4e", 0, 0.4542, 0.25], ["Al", "4a", 0, 0, 0], ["F", "4e", 0, 0.0573, 0.25], ["F", "8f", 0.0139, 0.2748, 0.9681], ["F", "8f", 0.22, 0.0223, 0.6139]], "relaxed_in": "r²SCAN", "before_relaxation": {"source": "a calculated one from the Alexandria database", "space_group": "C2/c", "cell": {"a": 8.939, "b": 6.536, "c": 7.384, "beta": 114.56}, "sites": [["Na", "4e", 0, 0.4733, 0.25], ["Al", "4a", 0, 0, 0], ["F", "4e", 0, 0.0364, 0.25], ["F", "8f", 0.0091, 0.2734, 0.9802], ["F", "8f", 0.2192, 0.0143, 0.6115]]}}, "notes_on_the_results": {"notes": ["DFT reaches this structure both by itself and after a learned potential has taken the relaxation's first steps. No distortion of lower symmetry was looked for, except any that an order of spins or orbitals brings, so the crystal may be unstable against one.", "Through its 7 F, Na shares edges with 2 Na and 2 Al, and corners with 4 Al. Through its 6 F, Al shares edges with 2 Na, and corners with 4 Na and 2 Al (Al–F–Al 157°).", "The magnetic order is undecided, since the lowest states are too close to rank with confidence.", "The gap depends on the order: in r²SCAN and on the same k-points, another state, with opposed spins and no net moment, has a gap that is 0.12 eV wider.", "The band gap is indirect, from a point near k = (0.46, 0, 0.03) to the zone-boundary point k = (1, 0, 0). Both edges of the gap belong to the minority spin. The least direct gap within one spin lies at the zone-boundary point k = (1, 0, 0). Here k is in the reciprocal axes of the conventional cell."]}, "run_times": {"relaxation_and_ground_state": ["The learned potential PET-MAD, first guess at the structure, which DFT may not use (14 atoms): 19 s on 4 vCPUs (AMD EPYC).", "r²SCAN single point, 16 runs (14 atoms): from 9 s (72 k-points, spin-polarised, light settings) to 63 s (75 k-points, spin-polarised, light settings) on 4 vCPUs (Intel Xeon), summing to 7.0 min.", "r²SCAN single point, 48 runs (spin-polarised): from 4 s to 42 s (both of those: 14 atoms, 75 k-points, light settings) on 16 vCPUs, summing to 9.6 min.", "r²SCAN relaxation, 2 runs (14 atoms, spin-polarised): 9 s (75 k-points, 6 steps) and 14 s (245 k-points, 7 steps) on 16 vCPUs.", "r²SCAN single point with band energies, 2 runs (14 atoms, 245 k-points, spin-polarised): 14 s (bands at 25 k-points) and 23 s (bands at 199 k-points) on 16 vCPUs (Intel Xeon).", "Together these used 3.3 vCPU-hours."]}}